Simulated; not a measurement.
{"fragment": "SiFI3", "formula": "SiFI3", "face": "hexagonal MoSi₂(10-11)", "about": "Part of a network of reactions for the thermal atomic layer deposition of MoSi2 on itself. The slab was cut from the crystal at rev-vdW-DF2's lattice (a = 4.612, c = 6.600 Å), and is 6.8 Å thick, with its lowest 45% of atoms held and Si outermost. In rev-vdW-DF2 it had the lowest surface energy, by only 0.7%, of 24 endings of 6 low-index faces that aren't polar, each in its smallest cell, at chemical potentials midway between those of the film's equilibria with its two neighbouring solids. In rev-vdW-DF2's tests of this slab with Cl, CO and an adatom, a finer k-mesh than the energies' moved an energy of adsorption by up to 0.02 eV (1.5%), a wider cell (where the site was the same) by 0.02 eV (1.3%), and more held layers by 0.03 eV (2.0%), where the percentages are of those energies' mean size. The solid MoSi2 of a cycle's reactions is the usual form, against which this one's static energy is +0.028 eV an atom in rev-vdW-DF2. The film is taken to be this form of the crystal, though it may grow in another, or be amorphous.", "method": "Plane-wave PAW DFT. rev-vdW-DF2 made the structures and vibrations, from starts that learned potentials proposed, and r²SCAN+rVV10, optB88-vdW and RPBE are single points on those structures. optB88-vdW is close kin to rev-vdW-DF2, so their agreement shows little, and RPBE has no dispersion, so it binds large fragments too weakly. A star marks what is adsorbed. Each fragment is alone in its cell on a clean face, where a film that grows is crowded and rough. Energies are electronic, with no zero-point energy unless they say so. The slab is Mo18Si42, with its lowest 27 atoms held, in a cell of 1.07 nm² by 25 Å, with a dipole correction. Its k-mesh is 2×2 shifted for structures and 3×3 for energies, which are extrapolated from a Gaussian smearing of 0.2 eV. Each energy had a search for lower electronic states. rev-vdW-DF2's also tested for a magnet, and the other methods have spin only where it found one. Free molecules and solids were relaxed in rev-vdW-DF2 too, in cells and meshes of their own, and each method has one cutoff for them and the slab. Atoms count as bonded within 1.22 times the sum of their covalent radii plus 0.1 Å, and hollows of different stacking aren't told apart. Wavenumbers are with the slab held still, so by the reduced mass the stretch of a bond to one of its atoms is too low, by up to about half where that atom is much the lighter.", "search": "The learned potential PET-MAD relaxed 112 starts, which were made by bringing the free molecule down onto the face, so a form that lies behind a barrier isn't among them. It then tried 96 changes to the lowest. Another learned potential relaxed 144 more starts. DFT relaxed 5 of the proposed structures.", "known_errors": ["Against 9 binding energies of H, O and small molecules on Ru, Rh and Ir, derived from measurements, the mean absolute error was 0.33 eV (29% of the mean size) in rev-vdW-DF2, 0.49 (43%) in r²SCAN+rVV10, 0.33 (29%) in optB88-vdW and 0.29 (25%) in RPBE. In rev-vdW-DF2, all of them were too strong. RPBE's error is mostly that of NH₃ and two alkanes, which it binds too weakly or not at all. In rev-vdW-DF2, 7 differences between them of over 0.2 eV (0.61 on average) were 25% off, and 100% had the right sign. So rev-vdW-DF2 missed our pass mark (0.2 eV and 25%, with differences under 50% off and 85% right in sign). Trends between faces are barely tested. No measured case had a halogen, a precursor or a large ligand, or was on Mo or a compound.", "A random 75 early fragments were searched again, about three times as hard and from another seed. In rev-vdW-DF2 that found a state over 0.1 eV lower (3% of a mean formation energy) in 6 of them, by at most 0.8 eV. The larger ones among them had had about 50 to 65 starts on PET-MAD, where later ones have 112."], "adsorption_energy_eV": {"reaction": "SiFI3(g) → SiFI3*", "rev-vdW-DF2": -0.69, "r²SCAN+rVV10": -0.7, "optB88-vdW": -0.82, "RPBE": 0.32, "range": "1.14 eV, 180% of their mean size (0.13 eV without RPBE)", "signs": "differ, but only by RPBE's"}, "formation_energy_eV": {"reaction": "HF(g) + SiH4(g) + 3 HI(g) → SiFI3* + 4 H2(g)", "rev-vdW-DF2": -3.86, "r²SCAN+rVV10": -4.02, "optB88-vdW": -4.09, "RPBE": -2.49, "range": "1.60 eV, 44% of their mean size (0.23 eV without RPBE)", "signs": "agree"}, "desorption": {"about": "Whole, by detailed balance with an ideal gas, assuming that every collision sticks with no barrier, on 15 sites a nm². It may react sooner. The adsorbate's atoms vibrate harmonically on a rigid slab, with imaginary modes and those under 50 cm⁻¹ raised to that, which understates the entropy of what is loosely bound.", "°C": [200, 300, 400], "rev-vdW-DF2_zero_point_change_on_adsorbing_eV": 0.02, "free_energy_of_adsorption_at_10_Pa_eV": {"rev-vdW-DF2": [0.66, 0.93, 1.2], "r²SCAN+rVV10": [0.66, 0.93, 1.19], "optB88-vdW": [0.54, 0.8, 1.07]}, "log10_rate_constant_per_s": {"rev-vdW-DF2": [10.7, 11.7, 12.5], "r²SCAN+rVV10": [10.6, 11.7, 12.4], "optB88-vdW": [9.3, 10.6, 11.5], "range": [1.4, 1.1, 1.0]}, "unbound_at_this_structure_or_too_weakly_bound_for_a_rate_in": ["RPBE"]}, "in_rev-vdW-DF2": {"bonded": "no bond to the slab", "bonds_to_the_slab_Å": "none, and the nearest contact is 3.52 Å", "own_bonds_Å": {"F1–Si2": 1.6, "Si2–I3": 2.43, "Si2–I4": 2.46, "Si2–I5": 2.45}, "bader_charge_e": 0.02, "bader_charges_e": {"F1": -0.85, "Si2": 2.16, "I3": -0.44, "I4": -0.42, "I5": -0.43}, "work_function_eV": {"clean": 5.07, "with_it": 5.09}, "largest_move_of_a_slab_atom_Å": 0.01, "wavenumbers_cm-1": "11 13 15 23 27 29 68 68 107 176 179 222 394 411 857", "poses_and_their_eV_above_it_on_the_structures_mesh": [["no bond to the slab", 0.0], ["no bond to the slab", 0.05], ["no bond to the slab", 0.1]], "structure_Å": "F1 0.00 0.00 5.33; Si2 -0.27 0.19 3.76; I3 -2.07 1.81 3.49; I4 1.82 1.02 2.77; I5 -0.86 -1.99 2.83"}, "run_times": ["a search for a fragment's poses with the learned potential PET-MAD (65 atoms): 458 s on 16 vCPUs (Intel Xeon).", "relaxations with a learned potential, and not DFT (65 atoms): 22 s on one shared H100.", "rev-vdW-DF2 relaxation of a slab, 6 runs (60 to 65 atoms): 35 to 277 s each on 16 vCPUs (AMD EPYC, Intel Xeon).", "rev-vdW-DF2 single point on a slab, with a search for lower electronic states, 3 runs (60 to 65 atoms): 21 to 163 s each on 16 vCPUs (AMD EPYC, Intel Xeon).", "r²SCAN+rVV10 single point on a slab, with a search for lower electronic states, 2 runs (60 to 65 atoms): 94 to 137 s each on 16 vCPUs (Intel Xeon).", "optB88-vdW single point on a slab, with a search for lower electronic states, 2 runs (60 to 65 atoms): 38 to 76 s each on 16 vCPUs (Intel Xeon).", "RPBE single point on a slab, with a search for lower electronic states, 2 runs (60 to 65 atoms): 32 to 33 s each on 16 vCPUs (AMD EPYC, Intel Xeon).", "rev-vdW-DF2 force constants of an adsorbate by finite differences in the DFT code (65 atoms): 674 s on 16 vCPUs (Intel Xeon)."]}